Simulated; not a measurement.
{"formula": "Li3P", "space_group": "P6_3/mmc", "property": "self-trapping of a carrier as a small polaron", "of": {"carrier": "hole"}, "method": {"name": "r²SCAN supercell at one k-point, searched from several distortions in PBEsol, with the carrier's self-interaction avoided by taking its energy from an orbital of the distorted, neutral cell and its forces from a run with a twentieth of it", "program": "VASP 6.6.1, with our DFT code for the permittivities", "known_error": "In 34 cases in oxides and halides, of which only three were free holes, it agreed with measurement on whether a carrier traps itself."}, "notes": ["A starting distortion around a single atom was calculated for P, and for no other element."], "caution": "The crystal's structure or ground state is in some doubt; see the notes after the results.", "structure": {"cell": {"a": 4.229, "c": 7.557}, "sites": [["Li", "2b", 0, 0, 0.25], ["Li", "4f", "1/3", "2/3", 0.5843], ["P", "2c", "1/3", "2/3", 0.25]], "relaxed_in": "r²SCAN", "starting_structure": "a measured one from the Crystallography Open Database"}, "values": {"trapping_energy_eV": 0.0}, "ground_state": {"method": "r²SCAN", "program": "our DFT code", "energy_above_hull_meV_per_atom": 0, "magnetic_order": "none"}, "notes_on_the_results": {"notes": ["The supercell has 64 atoms, and its images lie 10.5 Å apart. In that cell, at one mean-value k-point, away from Γ, VASP relaxed one starting distortion with PBEsol, in which it never bound the hole, and then that one with r²SCAN. In r²SCAN, at that k-point, the undistorted cell's highest filled orbital is 89% on P and 11% on Li, counting only what lies within spheres about the atoms.", "No self-trapped hole was found. From the likeliest starting structure it spread too far to count as localised in both functionals, even when the forces that it exerts on the atoms were artificially increased. So the trapping energy is given as 0. A large polaron, wider than the cell, isn't ruled out.", "The remaining notes are on the crystal's structure and ground state.", "Learned potentials relaxed some other structures of this formula and put them higher, and DFT didn't calculate them, so one may still be lower.", "At its size, the gap in r²SCAN is typically 20 to 40% too narrow, by our tests, and can be under half the real one."]}, "run_times": {"this_property": ["Our DFT code, r²SCAN single point (8 atoms, 108 k-points): 4 s on 4 vCPUs (Intel Xeon).", "Our DFT code, r²SCAN DFPT Γ-point phonons, permittivity and Born charges with their ground state (8 atoms, 196 k-points, further k-points of its own for the field's response): 17 s on 16 vCPUs (Intel Xeon).", "pydefect, finite-size charge corrections: 2 s on 4 vCPUs (AMD EPYC)."]}}